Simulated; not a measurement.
{"formula": "K2Hg3F8", "space_group": "C2/m", "property": "refractive index and optical absorption", "method": {"name": "r²SCAN by independent particles, moved to HSE06's gap, without excitons, local fields, phonons or spin–orbit coupling", "program": "dft", "known_error": "In our tests on 54 crystals with direct gaps over 1.2 eV, it missed the refractive index measured below the gap by 3% on average, while Abbe numbers were about a quarter too high, and absorption near the edge was often only half the measured."}, "notes": ["If p, d or f levels of Hg form a band edge, spin–orbit coupling mixes them, which can brighten a weak or forbidden transition, though not one that parity forbids, and can shrink the spread between polarisations.", "The onsets share the error of HSE06's gap. In our tests on 150 semiconductors to which it gave 1 to 4 eV, HSE06 missed the measured gap by 0.3 eV on average, and was up to about 1 eV too narrow in ionic ones.", "The remaining notes are on the crystal's structure and ground state.", "The gap of a halide in r²SCAN is typically 25 to 35% too narrow, by our tests.", "With spin–orbit coupling a gap in r²SCAN is usually too narrow, so it needn't be nearer the real one than the gap without."], "caution": "Some of these results are doubtful; see the notes after them.", "structure": {"cell": {"a": 12.489, "b": 7.181, "c": 6.011, "beta": 111.45}, "sites": [["K", "4i", 0.2816, 0, 0.8475], ["Hg", "2a", 0, 0, 0], ["Hg", "4h", 0, 0.258, 0.5], ["F", "4i", 0.1002, 0, 0.4249], ["F", "4i", 0.3973, 0, 0.5636], ["F", "8j", 0.1099, 0.212, 0.8977]], "relaxed_in": "r²SCAN", "starting_structure": "a calculated one from the Alexandria database"}, "values": {"refractive_index_at_long_wavelengths": 1.54, "electronic_permittivity": 2.36, "refractive_index_at_589_nm": 1.56, "refractive_index_at_589_nm_by_polarisation": {"nearly perpendicular to the bc plane": 1.53, "at 6° from c": 1.56, "along b": 1.57}, "birefringence_at_long_wavelengths": 0.04, "birefringence_at_589_nm": 0.044, "abbe_number": 39, "onset_of_direct_absorption_at_1_per_μm_eV": 4.52, "onset_above_band_gap_eV": 0.76, "onset_of_direct_absorption_at_10_per_μm_eV": 5.7, "direct_absorption_at_589_nm_per_μm": 0, "efficiency_of_an_ideal_solar_cell_0.5_μm_thick_by_direct_absorption_percent": 0.0}, "ground_state": {"method": "r²SCAN", "program": "dft", "energy_above_hull_meV_per_atom": 33, "magnetic_order": "none"}, "notes_on_the_results": {"notes": ["Every transition is moved up by 1.31 eV, which makes the least direct gap 3.85 eV, as in HSE06. The band gap in HSE06 is 3.76 eV, and without phonons nothing is absorbed between the two.", "The transition across r²SCAN's least direct gap, at Γ, is forbidden or nearly so: its Kane energy 2|p|²/m is under 0.01 eV. The first transition at that point whose mean Kane energy is 1 eV or more lies 1.66 eV higher.", "Direct absorption that is under 1 per μm, but can still matter in a thick piece, begins at the least direct gap of 3.85 eV.", "Some polarisation reaches 1 per μm at 4.28 eV, and at 4.94 eV all of them do, a spread of 0.66 eV. The first polarisation lies along b and the last at 11° from a, 90° apart.", "Up to 11 eV, the mean ε₂, smoothed by 0.1 eV, has peaks of 1.8 at 6.5 eV, 1.4 at 8.8 eV, 1.4 at 9.3 eV and 0.93 at 10.5 eV.", "Spin–orbit coupling, which is left out, narrows the least direct gap by 0.12 eV, and may move the onsets by as much."]}, "run_times": {"this_property": ["HSE06 single point with band energies (13 atoms, 48 k-points, bands at 3 k-points): 26 s on 16 vCPUs (Intel Xeon).", "r²SCAN single point with independent-particle optics (13 atoms, 72 k-points, 36-point k-mesh for the optics, 117 bands, k·p interpolation between the k-points): 1.7 min on 4 vCPUs (Intel Xeon).", "r²SCAN single point with independent-particle optics (13 atoms, 72 k-points, 1 k-point for the optics, 24 empty bands): 36 s on 4 vCPUs (Intel Xeon).", "Together these used 16 vCPU-minutes."]}}